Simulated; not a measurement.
{"formula": "CsUTaO6", "space_group": "Imma", "property": "electric field gradients and quadrupole couplings", "method": {"name": "r²SCAN", "program": "dft", "known_error": "In our tests on 74 crystals, 83 quadrupole couplings of various elements lay typically 10% from the measured ones, and within 25% four times in five, though small ones can be far off."}, "notes": ["The gradients are for atoms at rest. Vzz is the tensor's principal value of largest size. A coupling is the size of eQVzz/h, for the isotope's tabulated quadrupole moment Q (Stone, IAEA, INDC(NDS)-0833, 2021). A site's number counts its element's sites in the structure's order. The gradients are calculated with harder PAW data than usual, which can change the gradients at elements other than U by about a tenth.", "Spin–orbit coupling is left out, which can move the gradients at and beside U and Ta. In our tests it moved some heavy elements' by next to nothing, and Bi's in Bi₂Se₃ by over half.", "The remaining notes are on the crystal's structure and ground state.", "Where empty 5f levels set the gap, that in r²SCAN can be far narrower than a hybrid functional's, and we haven't tested it against measurement.", "With spin–orbit coupling a gap in r²SCAN is usually too narrow, so it needn't be nearer the real one than the gap without."], "structure": {"cell": {"a": 7.454, "b": 7.857, "c": 10.76}, "sites": [["Cs", "4e", 0, 0.25, 0.6132], ["U", "4a", 0, 0, 0], ["Ta", "4c", 0.25, 0.25, 0.25], ["O", "4e", 0, 0.25, 0.3044], ["O", "4e", 0, 0.25, 0.9264], ["O", "16j", 0.1949, 0.0695, 0.1254]], "relaxed_in": "r²SCAN", "starting_structure": "a calculated one from the Alexandria database"}, "values": {"sites": {"Cs": {"Vzz_1e21_V_per_m2": -1.0, "asymmetry": 0.71, "isotope": "133Cs", "quadrupole_coupling_size_MHz": 0.083, "highest_NQR_line_MHz": 0.017}, "U": {"Vzz_1e21_V_per_m2": 3.21, "asymmetry": 0.28, "Vzz_axis": "at 59° to its shortest bond (to O)"}, "Ta": {"Vzz_1e21_V_per_m2": -18.2, "asymmetry": 0.06, "isotope": "181Ta", "quadrupole_coupling_size_MHz": 1396, "highest_NQR_line_MHz": 299}, "O1": {"Vzz_1e21_V_per_m2": 0.46, "asymmetry": 0.36, "isotope": "17O", "quadrupole_coupling_size_MHz": 0.285, "highest_NQR_line_MHz": 0.084}, "O2": {"Vzz_1e21_V_per_m2": 1.93, "asymmetry": 0.14, "isotope": "17O", "quadrupole_coupling_size_MHz": 1.19, "highest_NQR_line_MHz": 0.357}, "O3": {"Vzz_1e21_V_per_m2": 2.2, "asymmetry": 0.43, "isotope": "17O", "quadrupole_coupling_size_MHz": 1.36, "highest_NQR_line_MHz": 0.394}}}, "ground_state": {"method": "r²SCAN", "program": "dft", "energy_above_hull_meV_per_atom": 0, "magnetic_order": "none"}, "run_times": {"this_property": ["r²SCAN single point with electric field gradients (18 atoms, 5×5×5 k-mesh, 800 eV cutoff): 1.7 min on 4 vCPUs (Intel Xeon)."]}}